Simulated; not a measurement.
{"property": "capture of carriers at a defect's level", "host": "germanium", "formula": "Ge", "space_group": "Fd-3m", "defect": "Ga on a site of Ge next to S on a site of Ge", "symbol": "Ga_Ge–S_Ge", "level": "(0/-1)", "series": ["Capture at the levels of Ga_Ge–S_Ge in germanium", "Capture at the (0/-1) level of Ga_Ge in germanium, alone and with a neighbouring defect", "Capture at the (0/-1) level of S_Ge in germanium, alone and with a neighbouring defect"], "method": "Every value is calculated by DFT, and not measured, in our plane-wave PAW DFT code. Each is under its method's name: the screened hybrid HSE06; DD-r²SCAN, which is r²SCAN with a share of 1/ε∞ = 0.065 of unscreened exact exchange; the middle-range hybrid HISS; or plain r²SCAN, whose gap is too narrow. The cell has 216 sites, on the measured lattice (at 298 K, doi:10.1107/S0021889875010965), with a shifted 2×2×2 k-mesh and smooth cutoffs centred on 360 eV (HSE06 and HISS) and 390 eV (DD-r²SCAN and r²SCAN). The defect's runs and the band edges take large frozen cores for Ge. Each charge's start came from a search of many sites, shapes and spins in r²SCAN and HSE06, on an earlier build. HSE06 relaxed those starts. To find two states that a downhill path joins, one charge's structure is then given the other charge and relaxed. Each method relaxed both states at those spins, and followed each along the line through the minima, with closed shells kept unpolarised. Lower electronic states were searched for at both minima's structures, and not at the other points. The points take a looser SCF tolerance than the default, which moved a test's energy by under 0.2 meV. Where the carrier leaves its orbital on the defect, the difference of the two curves is extended as a straight line. Levels have Kumagai and Oba's correction (Phys. Rev. B 89, 195205), and count from that method's own band edges. Cross-sections follow Alkauskas, Yan and Van de Walle (Phys. Rev. B 90, 075202), on each method's anharmonic curves. All take HSE06's electron–phonon coupling with the bands within 26 meV of the edge, uncorrected for the cell's charge, and a point charge's Sommerfeld factor at HSE06's harmonic mean mass. That analysis is by our own code. There is no spin–orbit coupling, dispersion term, vibrational entropy or narrowing of the gap by vibrations.", "lab_check": {"result": "This kind missed most of the marks that were set before it was compared with measurements. Only its levels passed. The figures are HSE06's, mostly for Si, Ge and GaN, and no gate oxide or silicon nitride was checked.", "levels": "Passed in HSE06 and DD-r²SCAN, and missed in the other two. 55 of 57 were found, and missed by 0.13 eV on average (10% of the gap), and by up to 0.67. DD-r²SCAN's missed by 0.13, HISS's by 0.18 and r²SCAN's by 0.28. Differences within a host missed by 0.14 eV, which is 90% of their mean size, though those over 0.2 eV had the right sign in 93% of pairs. The only three in oxides (Ga₂O₃ and ZnO) were all about 0.4 eV too shallow (34 to 71% of their depth). HSE06's gaps of GaN and AlN are 8% too narrow, and the other hybrids' 5 to 16% too wide. Oxides' gaps may be further off.", "relaxation_energies": "Missed. 20 were too large by 0.17 eV on average (53% of the measured mean), as an offset and not a factor, and the other hybrids' were larger still. In GaN about 0.07 eV of that comes from how the measured ones are defined. Changes within a host were good to 28%, and those over 0.1 eV had the right sign in 96% of pairs. Ten phonon energies were 37% too low, largely as they leave out the ions beyond the cell.", "light": "Missed. All 16 energies were too low, by 0.45 eV on average (17%; DD-r²SCAN's missed by 12% and HISS's by 11%) and by up to 1.3 in ZnO, though changes over 0.2 eV within a host all had the right sign. Ten widths in GaN were within 11% on average, but their order was unreliable.", "cross_sections": "Missed badly. 30 of 44 got a value. The 16 that release under three times their relaxation energy were off by a median factor of 10, and by up to 10⁵. The other 14 were off by a median factor of about 6,000, and by up to 10¹⁰ or more, nearly all too low, as were all 7 at attractive centres.", "barriers": "Missed. The cross-sections' own had a value for only 11, which missed by 0.02 eV on average, or as much as their size. Of the 16 classical barriers on the curves, 8 were under 0.1 eV, and the rest were 0.12 to 2.3 eV. So a high barrier or a small cross-section here doesn't show that the real capture is slow."}, "known_error": "A random sample, of 69 levels of 25 defects, was repeated in HSE06 in a cell about twice as large, at one k-point. In gaps over 2 eV the levels moved by 0.3% of the gap on average, the relaxation energies by 1.5% of their mean and the barriers by 5% of theirs. In narrower gaps those were 1.3%, 7% and 27%, the last mostly in a few cases. Cross-sections typically moved under twofold, but at worst by over 10⁵ (in Ge). By the later, fuller set of those repeats, about one in nine distances between the minima, and one in seven Huang–Rhys factors, moved by 10% or more. Searching 26 crossings in all coordinates changed their barriers by about 20% of their mean, and lowered 5 by over 0.1 eV. In a small cell, VASP's HSE06 repeated 172 sums of the two relaxation energies to 0.3% of their mean in the wider gaps, and to 0.5% in the narrower. In one more it ended in another electronic state, and was 55% higher. A barrier that rests on an extended curve is rough. Searching 61 defects again, with three times the random moves, found a lower state at 7 of their 183 stable charges (4%).", "definitions": "Q is the mass-weighted distance along the straight line from the higher charge's minimum (x = 0) to the lower's (x = 1). A charge's relaxation energy is its energy at the other's structure above its own minimum. Its phonon energy is from the cell's curvature along Q about that minimum, and its Huang–Rhys factor counts the phonons in its relaxation. A barrier on the curves is the least classical energy at which the two states meet, with the carrier at its band's edge. Tunnelling or a crossing off the line can make a real activation energy far lower, and a repulsive centre's field adds to it. Marcus's is (released − λ)²/4λ, for the mean relaxation energy λ, where the two are within twofold. A capture is inverted if it releases more than the final charge's relaxation energy. Light's energies are vertical ones, between the level and that band's edge. They're given where they lie in the gap and both charges keep the carrier on the defect, and don't show that it glows. A width is at half height, for a Gaussian. It takes one vibration along the line for all those in the cell, and so is narrower than they would give wherever soft and stiff ones both take part. A cross-section is for direct capture by many phonons alone, into one final structure, and is the coefficient over √(3kT/m), with the density-of-states mass. It leaves out capture through excited or hydrogen-like states, other vibrations, Auger capture and light, so a real one can be far larger. The carrier is taken to be in its band, though many oxides trap holes by themselves. A host's atom between the sites, with an empty site beside it, has sometimes just swung aside by about 1 Å, with its bonds whole. A small v is a vacancy.", "notes_with_values_in_HSE06_unless_they_name_another_method": ["Some of these results are doubtful; see the notes after them."], "band_gap_eV": {"HSE06": 0.79, "DD-r²SCAN": 0.7, "HISS": 1.06, "r²SCAN": 0.45}, "level_above_valence_band_eV": {"HSE06": 0.65, "DD-r²SCAN": 0.63, "HISS": 0.88}, "distance_between_the_minima_u½Å": {"HSE06": 6.6, "DD-r²SCAN": 6.15, "HISS": 5.68}, "longest_move_of_an_atom_Å": {"HSE06": 0.81, "DD-r²SCAN": 0.75, "HISS": 0.67}, "states": [{"charge": 0, "net_spin_μB": 1, "structure_in_HSE06": "One S lies on a 4-fold site of Ge, with 3 Ge at 2.38 to 2.81 Å and 1 Ga at 2.47 Å. One Ga lies on a 4-fold site of Ge, with 3 Ge at 2.42 to 2.44 Å and 1 S at 2.47 Å. Those two atoms are 2.47 Å apart.", "relaxation_energy_eV": {"HSE06": 0.62, "DD-r²SCAN": 0.56, "HISS": 0.62}, "phonon_energy_meV": {"HSE06": 11, "DD-r²SCAN": 11, "HISS": 14}, "Huang_Rhys_factor": {"HSE06": 55.0, "DD-r²SCAN": 50.0, "HISS": 45.0}}, {"charge": -1, "net_spin_μB": 0, "structure_in_HSE06": "One S lies between the sites, with 2 Ge at 2.34 Å and 1 Ga at 2.43 Å. One Ga lies on a 4-fold site of Ge, with 1 S at 2.43 Å and 3 Ge at 2.43 Å. A 4-fold site of Ge is empty, 1.05 Å from the S and 2.51 Å from the Ga. Those two atoms are 2.43 Å apart.", "relaxation_energy_eV": {"HSE06": 0.23, "DD-r²SCAN": 0.16, "HISS": 0.31}, "phonon_energy_meV": {"HSE06": 13, "DD-r²SCAN": 13, "HISS": 13}, "Huang_Rhys_factor": {"HSE06": 17.0, "DD-r²SCAN": 12.0, "HISS": 23.0}}], "electron_capture": {"reaction": "Ga_Ge–S_Ge(0) + e⁻ → Ga_Ge–S_Ge(-1)", "centre": "neutral", "energy_released_eV": {"HSE06": 0.15, "DD-r²SCAN": 0.07, "HISS": 0.18}, "barrier_on_the_curves_eV": {"HSE06": 0.07, "DD-r²SCAN": 0.08, "HISS": 0.04}, "absorbed_light_that_frees_the_carrier_eV": {"HSE06": 0.76, "DD-r²SCAN": 0.64, "HISS": 0.81}, "direct_multiphonon_cross_section_at_300_K_cm²": {"HSE06": 2.5e-15, "DD-r²SCAN": 1.1e-15, "HISS": 5.9e-15}, "its_range_among_the_hybrids_in_decades": 0.7, "in_HSE06": {"coupling_eV_per_u½Å": 0.015, "coupling_taken_at": "Ga_Ge–S_Ge(-1)", "Sommerfeld_factor_at_300_K": 1.0, "coefficient_at_300_K_cm³_per_s": 6.4e-08, "cross_section_cm²": {"150 K": 4.1e-16, "450 K": 4e-15}, "its_activation_energy_near_300_K_eV": 0.04}}, "hole_capture": {"reaction": "Ga_Ge–S_Ge(-1) + h⁺ → Ga_Ge–S_Ge(0)", "centre": "attractive", "energy_released_eV": {"HSE06": 0.65, "DD-r²SCAN": 0.63, "HISS": 0.88}, "barrier_rests_on_an_extended_curve_in": "HSE06, DD-r²SCAN and HISS", "barrier_on_the_curves_eV": {"HSE06": 0.0, "DD-r²SCAN": 0.01, "HISS": 0.04}, "emitted_light_eV": {"DD-r²SCAN": 0.07, "HISS": 0.26}, "its_width_at_0_K_eV": {"HISS": 0.18}, "no_cross_section": "No usable electron–phonon coupling was obtained."}, "agreement_between_methods": {"the_level_lies": {"in the gap's upper half": "HSE06, DD-r²SCAN and HISS"}, "the_lower_barrier_on_the_curves_is": {"the hole's": "HSE06 and DD-r²SCAN", "neither, within 0.05 eV or both too high": "HISS"}, "the_electron's_capture_is": {"not inverted": "HSE06, DD-r²SCAN and HISS"}, "the_hole's_capture_is": {"inverted": "HSE06, DD-r²SCAN and HISS"}, "range_of_λ_among_the_hybrids_as_percent_of_its_mean": 24}, "atoms_in_HSE06": {"orbital_that_takes_the_carrier": "By Löwdin's projections at x = 0.43 and one k-point, which can make like atoms differ, it has 39% on Ge6 (mostly p) and 9% on S1 (mostly p), and 20% on the half of the atoms that is furthest from the defect.", "bonds_and_near_distances_that_change_most_Å_from_0_to_-1": ["Ge6–S1 2.806 → 3.184", "Ge2–S1 2.384 → 2.336", "Ge1–S1 2.384 → 2.336", "S1–Ga1 2.472 → 2.427", "Ge8–Ge6 2.430 → 2.470", "Ge7–Ge6 2.430 → 2.470"], "columns": "atom | place at x = 0, in Å from the defect's middle | move to x = 1, in Å | moments at x = 0 and 1, in μB", "nearest_atoms": ["S1 | -0.67 -0.79 0.67 | 0.48 -0.45 -0.48 | 0.11 0.00", "Ga1 | 0.67 0.79 -0.67 | 0.03 0.05 -0.03 | 0.01 0.00", "Ge1 | 0.70 -2.07 2.14 | 0.02 -0.02 0.02 | 0.03 0.00", "Ge2 | -2.14 -2.07 -0.70 | -0.02 -0.02 -0.02 | 0.03 0.00", "Ge3 | 2.07 -0.61 -2.07 | 0.03 0.03 -0.03 | 0.00 0.00", "Ge4 | 2.02 2.21 0.79 | -0.01 0.02 0.02 | 0.00 0.00", "Ge5 | -0.79 2.21 -2.02 | -0.02 0.02 0.01 | 0.00 0.00", "Ge6 | -2.24 0.93 2.24 | 0.25 -0.26 -0.25 | 0.34 0.00", "Ge7 | -3.62 2.29 0.78 | 0.06 -0.06 0.11 | 0.04 0.00", "Ge8 | -0.78 2.29 3.62 | -0.11 -0.06 -0.06 | 0.04 0.00"]}, "curves_in_HSE06": {"columns": "x | Q in u½Å | the cell's energy in eV above its own minimum, of Ga_Ge–S_Ge(0) | of Ga_Ge–S_Ge(-1). Brackets mark a point that the curve leaves out, as one charge's electrons are changing their state there or before it, and a dash one that wasn't obtained.", "points": ["-1.48 | -9.75 | 2.116 | –", "-1.11 | -7.31 | 1.090 | (1.175)", "-0.74 | -4.87 | 0.418 | (0.583)", "-0.37 | -2.44 | 0.081 | (0.274)", "0.00 | 0.00 | 0.000 | 0.233", "0.14 | 0.94 | 0.015 | 0.242", "0.29 | 1.88 | 0.060 | 0.218", "0.43 | 2.83 | 0.136 | 0.169", "0.57 | 3.77 | 0.236 | 0.112", "0.71 | 4.71 | 0.355 | 0.058", "0.86 | 5.65 | 0.484 | 0.017", "1.00 | 6.60 | 0.615 | 0.000", "1.37 | 9.03 | (0.879) | 0.171", "1.66 | 10.98 | – | 0.653", "1.93 | 12.73 | – | 1.408", "2.22 | 14.67 | – | 2.574"]}, "host_crystal": {"primitive_cell_Å": ["0.0000 2.8289 -2.8289", "-2.8285 -2.8288 0.0000", "0.0000 2.8289 2.8289"], "supercell_matrix": [[3, 6, 3], [3, 0, 3], [3, 0, -3]], "nearest_image_Å": 17, "means_over_directions_in_HSE06": {"optical_permittivity": 15.36, "static_permittivity": 15.4}, "masses_of_one_band_and_valley_in_HSE06": {"electron": {"density_of_states": 0.21, "harmonic_mean": 0.12}, "hole": {"density_of_states": 0.39, "harmonic_mean": 0.077}}}, "notes_on_the_results": {"notes_with_values_in_HSE06_unless_they_name_another_method": ["In Ga_Ge–S_Ge(-1), S has left its site.", "In HSE06, DD-r²SCAN and HISS an atom moves by over 0.6 Å, so one straight vibration describes the change only roughly.", "In r²SCAN a carrier spread over the cell on relaxing, so there are no values."]}, "run_times": ["HSE06 relaxation and search for lower electronic states in our DFT code, 3 runs (216 atoms): 33 to 68 s each on one H100.", "HSE06 in our DFT code: both charges' relaxations, the points of both curves, and the searches for lower electronic states (216 atoms): 432 s on one H100.", "HSE06 relaxation of the perfect supercell, and band edges in the primitive cell, in our DFT code (216 atoms): 15 s on one H100.", "HSE06 electron–phonon couplings with the band edges in our DFT code (216 atoms): 96 s on one H100.", "DD-r²SCAN in our DFT code: both charges' relaxations, the points of both curves, and the searches for lower electronic states (216 atoms): 607 s on one H100.", "DD-r²SCAN relaxation of the perfect supercell, and band edges in the primitive cell, in our DFT code (216 atoms): 21 s on one H200.", "HISS in our DFT code: both charges' relaxations, the points of both curves, and the searches for lower electronic states (216 atoms): 481 s on one H100.", "HISS relaxation of the perfect supercell, and band edges in the primitive cell, in our DFT code (216 atoms): 36 s on one H200.", "r²SCAN in our DFT code: both charges' relaxations, the points of both curves, and the searches for lower electronic states (216 atoms): 5,757 s on 32 vCPUs (Intel Xeon 6975P-C).", "r²SCAN relaxation of the perfect supercell, and band edges in the primitive cell, in our DFT code (216 atoms): 46 s on 32 vCPUs (AMD EPYC)."]}